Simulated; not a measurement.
{"formula": "KCeTeBr2", "space_group": "Cmcm", "property": "magnetic ground state among collinear orders", "method": {"name": "r²SCAN+rVV10", "program": "dft", "known_error": "On compounds of Ce, Yb and the actinides in our tests, it told rightly whether a magnet has a net moment or is an antiferromagnet in 29 of 41, and gave moments to 30 of 43 that have no magnetic order. Its competing phases and elements may have used any of our builds. Put on one zero, their energies agreed within 0.13 meV per atom in nine of ten, but about one magnetic run in fifty ended in another state."}, "notes": ["The moments are spins alone, and a site's is that within a sphere whose radius is about 0.4 of its atom's shortest bond.", "The values with spin–orbit coupling rest on a further run, with no atom moved and the spins started along c. All the others leave it out. A small change in Ce's spin doesn't show that the coupling matters little.", "r²SCAN leaves the 4f electron of trivalent Ce at the Fermi level, which can make an insulator a metal. A partly filled 4f shell has several states in r²SCAN, and a calculation can end in one that is up to 0.1 eV per atom above the lowest.", "Beside the open 4f shell of trivalent Ce, Eu or Yb, the gap in r²SCAN+rVV10 usually opens at the 4f levels, and was 4 to 8 times too narrow in our tests on five oxides.", "The moment on Ce is the spin alone, without the orbital moment, which opposes the spin and is usually larger."], "caution": "Some of these results are doubtful; see the notes after them.", "structure": {"cell": {"a": 4.573, "b": 18.072, "c": 8.967}, "sites": [["K", "4c", 0, 0.2913, 0.25], ["Ce", "4a", 0, 0, 0], ["Te", "4c", 0, 0.5006, 0.25], ["Br", "8f", 0, 0.1592, 0.5051]], "relaxed_in": "r²SCAN+rVV10", "starting_structure": "a calculated one from the Alexandria database"}, "values": {"magnetic_order": "antiferromagnetic", "kind_of_order_is_decided_in_this_method": true, "net_moment_μB_per_formula_unit": 0.0, "site_moments_μB": {"Ce": [1.02, -1.02]}, "with_spin_orbit": {"sizes_of_spin_moments_μB": {"Ce": 1.01}}, "without_it_on_the_same_k_points": {"sizes_of_spin_moments_μB": {"Ce": 1.02}}, "list_of_orders": [{"order": "spins opposed in all of the Ce–Ce pairs at 4.48 Å, none at 4.57 Å, all at 6.40 Å and all at 9.32 Å", "energy_meV_per_magnetic_atom": -1.6}, {"order": "the ground state's order (spins opposed in all of the Ce–Ce pairs at 4.48 Å, none at 4.57 Å, all at 6.40 Å and none at 9.32 Å)", "energy_meV_per_magnetic_atom": -1.5}, {"order": "spins opposed in none of the Ce–Ce pairs at 4.48 Å, all at 4.57 Å, all at 6.40 Å and half at 9.32 Å", "energy_meV_per_magnetic_atom": -1.5}, {"order": "spins opposed in half of the Ce–Ce pairs at 4.48 Å, all at 4.57 Å, half at 6.40 Å and half at 9.32 Å", "energy_meV_per_magnetic_atom": -1.2}, {"order": "parallel spins", "energy_meV_per_magnetic_atom": 0}]}, "ground_state": {"method": "r²SCAN+rVV10", "program": "dft", "energy_above_hull_meV_per_atom": 69}, "notes_on_the_results": {"notes": ["By their coarse meshes of k-points, the list's energies can be several meV off.", "Spins are opposed in all of the Ce–Ce pairs at 4.48 Å and in none at 4.57 Å. The spins form alternating (001) layers, 4.5 Å apart. The pairs that Te bridges at over 140° are Ce–Te–Ce at 6.40 Å (180°), all opposed.", "This is the lowest state found from ten collinear starts. The list's distances and energies, per Ce, are from rougher runs with fewer k-points, on the structure relaxed from parallel spins. With the full k-points, and relaxed only where that promised a gain, this state lies 1.4 meV per Ce below parallel spins. Relaxing this order promised next to no gain, so its structure is the one to which the parallel start relaxed. The list leaves out further states, from −0.9 up."]}}